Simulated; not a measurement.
{"formula": "ThH2Po", "space_group": "Pmmn", "property": "orbital make-up of the electronic states", "method": {"name": "r²SCAN, with Löwdin's projections of the states", "program": "our DFT code", "known_error": "In our tests on 61 crystals, our DFT code and VASP agreed within 0.05 eV on a centre and 1 point on a share nine times in ten, but another choice of orbitals often changes a share by 10 to 60% of itself, and typically moves a centre by 0.1 eV, or by 0.3 for an early metal's d and 0.7 for a metal's p."}, "notes": ["Our DFT code projects the states on free atoms' orbitals, made orthogonal by Löwdin's method, and our own script averages over energy, so counts and shares are approximate.", "A shell's centre is the mean energy of the middle 80% of its filled states, over all its element's atoms, and its marks are the means around their 10% and 90% points. Its count includes its share of the bonds, so a formally empty shell has one too.", "Energies are from the valence-band top, and states are counted down to −12 eV, or −17 for Th 6d and Po 6p. A shell may have gaps between its marks, so its centre is a mean and needn't be a level. Weight in a distant band can pull a mark far out, and the centre too.", "The shares of the highest filled and the lowest empty state are means over any states that are degenerate with them. Those within 0.3 eV can differ, since a flatter band nearby can outweigh that state.", "In reality the 5f states of Th are much changed by spin–orbit coupling and by correlation, which are left out, so their figures are only a rough guide.", "The rest of the states lies in shells that aren't named, such as most elements' outer s, or in no orbital, as between the atoms. Most metals' empty p shells aren't projected on, so their neighbours' counts and shares take in part of that weight.", "The d shell of Th is wide enough to take in part of the neighbours' states, so its weight in the filled states can be too high.", "The f shell of Th is empty in the free atom, so its count is mixed in from other states, and its weight in the filled states depends much on the projection.", "r²SCAN puts the empty f levels of Th too low, so their share of the lowest empty states can be too high.", "The remaining notes are on the crystal's structure and ground state.", "Nearly all the compounds of Po from which the hull is built are copies of like elements' compounds, so a missing competing phase is likelier than usual.", "The ground state's two gaps alone don't show whether spin–orbit coupling has inverted the bands.", "Without spin–orbit coupling, the gap in r²SCAN of a compound of Pb, Bi or Po can be far wider than the real one, as it is in PbTe and Bi₂Te₃.", "With spin–orbit coupling a gap in r²SCAN is usually too narrow, unless the bands are inverted, so it needn't be nearer the real one than the gap without."], "structure": {"origin_choice": 2, "cell": {"a": 4.036, "b": 6.242, "c": 5.592}, "sites": [["Th", "2a", 0.25, 0.25, 0.1254], ["H", "4e", 0.25, 0.5602, 0.8977], ["Po", "2b", 0.25, 0.75, 0.3807]], "relaxed_in": "r²SCAN", "starting_structure": "a guess, made by putting other elements into another crystal's structure, with its cell estimated from like compounds, by learned potentials and a fit to DFT's volumes"}, "values": {"filled_shells": {"Th 6d": {"electrons_per_atom": 2.5, "centre_eV": -3.72, "lower_mark_eV": -7.6, "upper_mark_eV": -1.4}, "Th 5f": {"electrons_per_atom": 0.6, "centre_eV": -2.18, "lower_mark_eV": -4.4, "upper_mark_eV": -0.8}, "H 1s": {"electrons_per_atom": 1.1, "centre_eV": -4.44, "lower_mark_eV": -6.0, "upper_mark_eV": -2.2}, "Po 6p": {"electrons_per_atom": 4.3, "centre_eV": -2.27, "lower_mark_eV": -4.5, "upper_mark_eV": -0.9}}, "shares_within_0.3_eV_of_the_valence_band_top_percent": {"Po 6p": 73, "Th 5f": 14, "Th 6d": 11, "the rest": 2}, "shares_within_0.3_eV_of_the_conduction_band_bottom_percent": {"Th 6d": 79, "Th 5f": 18, "Po 6p": 1, "H 1s": 1, "the rest": 1}, "shares_of_the_highest_filled_state_percent": {"Po 6p": 81, "Th 6d": 10, "Th 5f": 7, "the rest": 2}, "shares_of_the_lowest_empty_state_percent": {"Th 6d": 89, "Th 5f": 9, "the rest": 1}}, "ground_state": {"method": "r²SCAN", "program": "our DFT code", "energy_above_hull_meV_per_atom": 0, "magnetic_order": "none"}, "notes_on_the_results": {"notes": ["These states are calculated without spin–orbit coupling, which would split Po 6p, Th 5f and Th 6d, and could mix or swap the make-up of the band edges."]}, "run_times": {"this_property": ["Our DFT code, r²SCAN single point with density of states (8 atoms, 210 k-points, 1,260-point k-mesh for the density of states): 18 s on 16 vCPUs (Intel Xeon)."]}}